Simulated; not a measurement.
{"formula": "C12H11ClO4S", "space_group": "P-1", "property": "relaxed structure and formation energy", "method": {"name": "r²SCAN+rVV10", "program": "dft", "known_error": "On molecular and organic crystals with hydrogen in our tests, none with a Hubbard U, it put 14 formation energies 0.1 eV per atom below their measured enthalpies, and made volumes 5% too small, on average. Its competing phases and elements may have used any of our builds. Put on one zero, their energies agreed within 0.13 meV per atom in nine of ten, but about one magnetic run in fifty ended in another state."}, "notes": ["The hull is built from a list of measured and predicted phases of these elements, in the same method. Most of those were relaxed by a learned potential and then loosely by DFT, which in a few left the potential's cell as it was.", "The formation energy leaves out zero-point energy, which matters with so much hydrogen.", "The cohesive energy is relative to free atoms, and not to free molecules.", "An organic compound can lie far above the hull and still keep, since its bonds change only over high barriers.", "The groups are judged by their atoms' distances, and leave out bonds to metals.", "A label such as C1 counts that element's sites, in the structure's order.", "The formation energy is relative to graphite, H₂ molecules, O₂ molecules, orthorhombic S₈ and Cl₂ molecules.", "Our list of phases has no other structure of this formula, so none was compared.", "In a crystal of molecules, the gap in r²SCAN+rVV10 was typically 35 to 45% narrower than by G₀W₀ in our tests."], "caution": "Some of these results are doubtful; see the notes after them.", "values": {"formation_energy_eV_per_atom": -0.261, "energy_above_hull_meV_per_atom": 266, "cohesive_energy_eV_per_atom": 4.88, "band_gap_eV": 3.41, "gap_is_direct": false, "least_direct_gap_eV": 3.54, "density_g_per_cm3": 1.6, "volume_Å3_per_atom": 10.28, "magnetic_order": "none", "covalent_groups_of_non_metals_per_formula_unit": {"C12H11ClO4S": 1}, "dimensions_of_bonding": 0, "is_polar": false, "nearest_neighbours_Å": {"C–H": 1.08, "C–O": 1.21, "C–C": 1.36, "O–S": 1.5, "C–Cl": 1.75}, "neighbours": {"C1": "3 H at 1.09 Å and 1 S at 1.81 Å", "C2, C3 and C6": "1 H at 1.08 Å and 2 C at 1.38 to 1.40 Å (C–C–C 117 to 120°)", "C4": "2 C at 1.38 and 1.40 Å (124° apart) and 1 Cl at 1.75 Å", "C5": "3 C (1 at 1.39, 1 at 1.40 and 1 at 1.44 Å)", "C7 and C9": "1 O at 1.37 Å and 2 C at 1.36 to 1.47 Å", "C8": "2 C at 1.36 and 1.44 Å (107° apart) and 1 S at 1.76 Å", "C10": "2 O at 1.21 and 1.34 Å (124° apart) and 1 C at 1.51 Å", "C11": "3 H at 1.09 Å and 1 O at 1.44 Å", "C12": "2 H at 1.09 and 1.10 Å (107° apart) and 2 C at 1.47 and 1.51 Å (C–C–C 114°)", "H1, H2, H3, H4, H5, H6, H7, H8, H9, H10 and H11": "1 C at 1.08 to 1.10 Å", "O1": "1 S at 1.50 Å", "O2": "1 C at 1.21 Å", "O3 and O4": "2 C at 1.34 to 1.44 Å (107 to 116° apart)", "S": "1 O at 1.50 Å and 2 C at 1.76 and 1.81 Å", "Cl": "1 C at 1.75 Å"}, "lowest_mixture_of_other_formulas": [{"formula": "(H3O)Cl·3H2O", "space_group": "P2_1", "share_of_atoms": 0.483, "formation_energy_eV_per_atom": -1.045, "structure_is_by_analogy": true}, {"formula": "C", "share_of_atoms": 0.397}, {"formula": "CH4", "space_group": "I-43m", "share_of_atoms": 0.086, "formation_energy_eV_per_atom": -0.258, "structure_is_from": "the Materials Project"}, {"formula": "S", "share_of_atoms": 0.035}], "energy_above_that_mixture_meV_per_atom": 266}, "structure": {"cell": {"a": 7.778, "b": 8.409, "c": 10.131, "alpha": 79.4, "beta": 78.88, "gamma": 67.45}, "sites": [["C", "2i", -0.01, 0.279, 0.0567], ["C", "2i", 0.0034, 0.8768, 0.2634], ["C", "2i", 0.0143, 0.71, 0.4891], ["C", "2i", 0.0551, 0.2338, 0.6355], ["C", "2i", 0.1365, 0.9345, 0.2917], ["C", "2i", 0.1487, 0.7662, 0.5168], ["C", "2i", 0.2046, 0.8791, 0.4169], ["C", "2i", 0.2323, 0.0473, 0.2198], ["C", "2i", 0.3464, 0.0541, 0.3033], ["C", "2i", 0.4017, 0.3345, 0.2311], ["C", "2i", 0.4882, 0.5795, 0.1521], ["C", "2i", 0.4797, 0.1448, 0.286], ["H", "2i", 0.0328, 0.63, 0.8719], ["H", "2i", 0.0318, 0.6527, 0.0448], ["H", "2i", 0.0385, 0.3749, 0.4351], ["H", "2i", 0.0535, 0.0833, 0.8318], ["H", "2i", 0.1006, 0.7968, 0.9118], ["H", "2i", 0.2039, 0.725, 0.6129], ["H", "2i", 0.4267, 0.6571, 0.2361], ["H", "2i", 0.387, 0.6164, 0.081], ["H", "2i", 0.3968, 0.9171, 0.7856], ["H", "2i", 0.3821, 0.4033, 0.8976], ["H", "2i", 0.4711, 0.8671, 0.6175], ["O", "2i", 0.2517, 0.9896, 0.9737], ["O", "2i", 0.2409, 0.4186, 0.2123], ["O", "2i", 0.3307, 0.9538, 0.4242], ["O", "2i", 0.46, 0.602, 0.796], ["S", "2i", 0.2329, 0.1355, 0.0485], ["Cl", "2i", 0.226, 0.3049, 0.6655]], "relaxed_in": "r²SCAN+rVV10", "before_relaxation": {"source": "a measured one from the Crystallography Open Database", "space_group": "P-1", "cell": {"a": 7.891, "b": 8.942, "c": 10.405, "alpha": 73.77, "beta": 78.74, "gamma": 68.56}, "sites": [["C", "2i", 0.0024, 0.2661, 0.0437], ["C", "2i", 0.0067, 0.8789, 0.278], ["C", "2i", 0.018, 0.7229, 0.5116], ["C", "2i", 0.0519, 0.2253, 0.6122], ["C", "2i", 0.1418, 0.9347, 0.2968], ["C", "2i", 0.1517, 0.7778, 0.5307], ["C", "2i", 0.2087, 0.8845, 0.4218], ["C", "2i", 0.24, 0.0423, 0.2148], ["C", "2i", 0.3537, 0.0507, 0.2922], ["C", "2i", 0.4045, 0.3245, 0.2268], ["C", "2i", 0.4682, 0.5733, 0.1855], ["C", "2i", 0.487, 0.1396, 0.2667], ["H", "2i", 0.0183, 0.661, 0.8982], ["H", "2i", 0.0223, 0.6703, 0.0457], ["H", "2i", 0.0254, 0.3489, 0.4182], ["H", "2i", 0.04, 0.091, 0.806], ["H", "2i", 0.0772, 0.7989, 0.9236], ["H", "2i", 0.2007, 0.7447, 0.6124], ["H", "2i", 0.3782, 0.618, 0.2537], ["H", "2i", 0.4158, 0.6104, 0.1016], ["H", "2i", 0.4199, 0.8976, 0.8041], ["H", "2i", 0.4287, 0.3902, 0.8246], ["H", "2i", 0.453, 0.8895, 0.6525], ["O", "2i", 0.2462, 0.9995, 0.9761], ["O", "2i", 0.2521, 0.4006, 0.1982], ["O", "2i", 0.3366, 0.9564, 0.4204], ["O", "2i", 0.4722, 0.606, 0.7755], ["S", "2i", 0.2362, 0.1323, 0.0412], ["Cl", "2i", 0.2254, 0.2944, 0.6286]]}}, "measured": ["Measured at 298 K: a = 7.891 Å, b = 8.942 Å, c = 10.405 Å, α = 73.77°, β = 78.74° and γ = 68.56° (source paper unknown; COD 2220036). The relaxed volume is 8.7% smaller. In the measured cell, the relaxed fractional coordinates put the farthest atom 0.80 Å from its measured place."], "notes_on_the_results": {"notes": ["DFT reaches this structure both by itself and after a learned potential has taken the relaxation's first steps. No distortion of lower symmetry was looked for, except any that an order of spins or orbitals brings, so the crystal may be unstable against one.", "The crystal's relaxation moved far from the starting structure.", "Its volume ends 9% smaller than in the measured structure from which it began. The calculation leaves out thermal and zero-point expansion.", "The strongest bonds, judged by their lengths, form separate C₁₂H₁₁O₄SCl groups, and the shortest contact between those is H–O at 2.08 Å. Between atoms other than H it is C–O at 3.12 Å.", "No moments survive from a start with parallel spins.", "The band gap is indirect, from the zone-boundary point k = (0.5, 0.5, 0) to the zone-boundary point k = (0, 0.5, 0.5). The least direct gap lies at a point near k = (−0.18, 0.44, 0.37). Here k is in the reciprocal axes of the conventional cell."]}, "run_times": {"relaxation_and_ground_state": ["The learned potential PET-MAD, first guess at the structure, which DFT may not use (58 atoms): 26 s on 4 vCPUs (Intel Xeon).", "r²SCAN+rVV10 single point, 2 runs (58 atoms, 18 k-points, spin-polarised): 12 to 16 s each on 16 vCPUs (AMD EPYC).", "r²SCAN+rVV10 relaxation, 5 runs (58 atoms): from 9 s (12 k-points, 2 steps) to 36 s (18 k-points, 17 steps) on 16 vCPUs (AMD EPYC), summing to 1.7 min.", "r²SCAN+rVV10 single point with band energies, 3 runs (58 atoms, 18 k-points): from 13 s (bands at 61 k-points) to 20 s (bands at 88 k-points) on 16 vCPUs (AMD EPYC), summing to 51 s.", "Together these used 50 vCPU-minutes."]}}